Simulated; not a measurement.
{"formula": "Ca2AgSb", "space_group": "Fm-3m", "property": "Mössbauer parameters", "of": {"nucleus": "121Sb"}, "method": {"name": "r²SCAN+rVV10", "program": "dft", "known_error": "In our tests its isomer shifts missed 16 measured ones by 0.5 mm/s on average, and its quadrupole couplings missed 83 measured ones of various elements, three of them Sb's, by 10% in the median."}, "notes": ["The parameters are for atoms at rest. Velocities are for the γ ray of 37.13 keV.", "The isomer shift is against InSb, from the density at the nucleus by a straight line that is fitted to the measured shifts of 16 sites. In our tests that line put InSb itself at +0.47 mm/s, and not at zero. How well it ranks similar crystals hasn't been tested.", "The values leave out spin–orbit coupling."], "caution": "The crystal's structure or ground state is in some doubt; see the notes after the results.", "values": {"sites": {"Sb": {"isomer_shift_mm_per_s": 0.74, "quadrupole_coupling_mm_per_s": 0}}}, "structure": {"cell": {"a": 7.476}, "sites": [["Ca", "8c", 0.25, 0.25, 0.25], ["Ag", "4a", 0, 0, 0], ["Sb", "4b", 0.5, 0.5, 0.5]], "relaxed_in": "r²SCAN+rVV10", "starting_structure": "a calculated one from the Alexandria database"}, "ground_state": {"method": "r²SCAN+rVV10", "program": "dft", "energy_above_hull_meV_per_atom": 106, "magnetic_order": "none"}, "notes_on_the_results": {"notes": ["By Löwdin's projections, Sb's valence shell holds 1.59 s and 4.13 p electrons. These counts move charge from anions to cations, so they compare only between sites with like neighbours, and to about 0.03 electron. In a few test crystals an s electron was worth about −19 mm/s of shift, and a p electron +1.", "The remaining notes are on the crystal's structure and ground state.", "The ground state's bands, in r²SCAN+rVV10, touch or overlap only slightly, and that functional can close a real gap."]}, "run_times": {"this_property": ["r²SCAN+rVV10 single point with electric field gradients (4 atoms, 21×21×21 k-mesh): 4 s on 16 vCPUs (AMD EPYC).", "r²SCAN+rVV10 single point with electric field gradients (4 atoms, 16×16×16 k-mesh): 13 s on 4 vCPUs (AMD EPYC).", "r²SCAN+rVV10 single point (4 atoms, 13×13×13 k-mesh): 8 s on 4 vCPUs (AMD EPYC).", "Together these used 2.5 vCPU-minutes."]}}